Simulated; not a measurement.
{"formula": "SrCa2SbO6", "space_group": "P1", "property": "band gap and magnetic moments under pressure", "method": {"name": "r²SCAN, from cells of slightly less and more volume with the shape and atoms relaxed, at 0 K", "program": "dft", "known_error": "In our tests of r²SCAN on nine mostly stiff crystals without moments, the gap's dE/d ln V was on average 1.0 eV from the measured one and its dE/dP 7 meV per GPa, though a soft crystal's error per GPa can be many times that, and those tests say nothing of a magnet's slopes."}, "notes": ["The slopes leave out spin–orbit coupling, which can change them.", "The remaining notes are on the crystal's structure and ground state.", "Where the moments lie on non-metals, the gap in r²SCAN can be far narrower than a hybrid functional's.", "r²SCAN can choose the wrong magnetic order, or give one to a crystal that really has none."], "caution": "Some of these results are doubtful; see the notes after them.", "values": {"gap_slope_with_pressure_meV_per_GPa": -1.1, "gap_slope_with_log_volume_eV": 0.11, "least_direct_gap_slope_with_log_volume_eV": 0.04, "log_moment_slope_with_log_volume": 0.17, "hydrostatic_bulk_modulus_GPa": 98.9}, "structure": {"cell": {"a": 5.691, "b": 5.758, "c": 6.072, "alpha": 92.05, "beta": 117.05, "gamma": 118.68}, "sites": [["Sr", "1a", 0, 0, 0], ["Ca", "1a", 0.5375, 0.2644, 0.8211], ["Ca", "1a", 0.5703, 0.793, 0.3636], ["Sb", "1a", 0.9688, 0.4803, 0.4763], ["O", "1a", 0.0543, 0.4237, 0.188], ["O", "1a", 0.0672, 0.232, 0.6569], ["O", "1a", 0.4105, 0.817, 0.6685], ["O", "1a", 0.5394, 0.1386, 0.2163], ["O", "1a", 0.8099, 0.5893, 0.6576], ["O", "1a", 0.8271, 0.6651, 0.2081]], "relaxed_in": "r²SCAN", "starting_structure": "a calculated one from the Alexandria database"}, "ground_state": {"method": "r²SCAN", "program": "dft", "energy_above_hull_meV_per_atom": 125, "band_gap_eV": 0.67, "band_gap_with_spin_orbit_eV": 0.66, "magnetic_order": "antiferromagnetic", "kind_of_order_is_decided_in_this_method": false}, "notes_on_the_results": {"notes": ["With 2% less and more volume (steps of 0.02 in ln V), and the shape and atoms relaxed, in the same magnetic order, the pressure changes by +2.06 and −1.90 GPa, which is a bulk modulus of 98.9 GPa. Each 1% of volume changes a by 0.28%, b by 0.22% and c by 0.50%, and the angles too.", "The r²SCAN gap changes by +1 meV when squeezed and by +5 meV when stretched, so dE/d ln V is 0.11 eV and dE/dP is −1.1 meV per GPa. The two sides differ, so that slope is rough.", "The least direct gap changes by +3 meV when squeezed and by +5 meV when stretched, so its dE/d ln V is 0.04 eV and its dE/dP is −0.4 meV per GPa. The two sides differ, so that slope is rough.", "The integral of the spin density's size, which is 0.11 μB per atom, changes by −0.32% when squeezed and by +0.36% when stretched, so d ln m/d ln V is 0.17.", "A slope of under 1 eV in the volume is within the method's error, so even its sign is unsure.", "The remaining notes are on the crystal's structure and ground state.", "The crystal's relaxation began in space group R3 with 10 atoms in the primitive cell, and didn't keep that symmetry.", "Against the structure on which the magnetic orders were first compared, the lowest one's relaxation strains the crystal by up to 2.4% and shifts atoms by up to 0.19 Å."]}, "run_times": {"this_property": ["r²SCAN relaxation in a fixed cell, 9 runs (20 atoms, 144 k-points, spin-polarised): from 45 s (6 steps) to 4.2 min (7 steps) on 16 vCPUs, summing to 19 min.", "r²SCAN single point with band energies, 3 runs (20 atoms, 144 k-points, bands at 99 k-points, spin-polarised): 29 s to 2.2 min each on 16 vCPUs, summing to 4.0 min.", "Together these used 6.0 vCPU-hours."]}}